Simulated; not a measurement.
{"formula": "Ca2MgNi2", "space_group": "C2/c", "property": "Bader charges", "method": {"name": "r²SCAN, with Bader's analysis of the density", "program": "our DFT code", "known_error": "In our tests on over 100 crystals, our DFT code's and VASP's mean charges of an element differed by 0.01 e in the median, and by about 0.3 e at most, in perchlorates, where our DFT code's match a calculation with all the electrons."}, "notes": ["A Bader charge is not an oxidation state: in a salt it's usually smaller, and in an alloy it also counts how the atoms share the space.", "Our own script averages the atoms' charges, and gives any maximum of the density on a bond between two like atoms of a non-metal or metalloid to those atoms.", "Electrons between the atoms, as in an electride, count as an atom's unless the density has a maximum there."], "structure": {"cell": {"a": 9.871, "b": 5.695, "c": 7.697, "beta": 103}, "sites": [["Ca", "8f", 0.1484, 0.1382, 0.1466], ["Mg", "4e", 0, 0.6099, 0.25], ["Ni", "8f", 0.1481, 0.3474, 0.5044]], "relaxed_in": "r²SCAN", "starting_structure": "a calculated one from the Alexandria database"}, "values": {"mean_charges_e": {"Ca": 1.26, "Mg": 1.08, "Ni": -1.8}, "mean_basin_volumes_Å3": {"Ca": 15.3, "Mg": 12.1, "Ni": 31.3}}, "ground_state": {"method": "r²SCAN", "program": "our DFT code", "energy_above_hull_meV_per_atom": 37, "magnetic_order": "none"}, "run_times": {"this_property": ["Our DFT code, r²SCAN single point with Bader charges (10 atoms, 450 k-points): 25 s on 16 vCPUs (Intel Xeon)."]}}